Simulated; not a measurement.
{"formula": "In3GaSn", "space_group": "P2_1/m", "property": "orbital make-up of the electronic states", "method": {"name": "r²SCAN, with Löwdin's projections of the states", "program": "our DFT code", "known_error": "In our tests on 61 crystals, our DFT code and VASP agreed within 0.05 eV on a centre and 1 point on a share nine times in ten, but another choice of orbitals often changes a share by 10 to 60% of itself, and typically moves a centre by 0.1 eV, or by 0.3 for an early metal's d and 0.7 for a metal's p."}, "notes": ["Our DFT code projects the states on free atoms' orbitals, made orthogonal by Löwdin's method, and our own script averages over energy, so counts and shares are approximate.", "A shell's centre is the mean energy of the middle 80% of its filled states, over all its element's atoms, and its marks are the means around their 10% and 90% points. Its count includes its share of the bonds, so a formally empty shell has one too.", "Energies are from the Fermi level, and states are counted down to −17 eV. A shell may have gaps between its marks, so its centre is a mean and needn't be a level. Weight in a distant band can pull a mark far out, and the centre too.", "Densities of states are of both spins, and are converged to about 5%, except beside narrow peaks and in dips. Those at the Fermi level are averaged over about 0.1 eV, so beside a steep edge they take in its tail.", "The rest of the states lies in shells that aren't named, such as most elements' outer s, or in no orbital, as between the atoms.", "These states are calculated without spin–orbit coupling, which would split In 5p and Sn 5p.", "The remaining notes are on the crystal's structure and ground state.", "r²SCAN puts grey tin, the reference for Sn, about 0.1 eV per atom too far below white tin, the metal (against the real difference in Mehl et al., arXiv:2010.07168). So a metal's formation energy can be about 0.1 eV too high for each Sn atom, as our fit to measured intermetallics also finds, with a wide scatter. That changes its energy above the hull only where elemental Sn is a competing phase."], "caution": "The crystal's structure or ground state is in some doubt; see the notes after the results.", "values": {"filled_shells": {"In 5s": {"electrons_per_atom": 1.3, "centre_eV": -4.53, "lower_mark_eV": -8.5, "upper_mark_eV": -1.0}, "In 5p": {"electrons_per_atom": 1.6, "centre_eV": -3.79, "lower_mark_eV": -8.6, "upper_mark_eV": -0.6}, "Ga 4s": {"electrons_per_atom": 1.3, "centre_eV": -5.65, "lower_mark_eV": -9.3, "upper_mark_eV": -1.6}, "Ga 4p": {"electrons_per_atom": 2.0, "centre_eV": -3.51, "lower_mark_eV": -7.9, "upper_mark_eV": -0.6}, "Sn 5s": {"electrons_per_atom": 1.6, "centre_eV": -6.44, "lower_mark_eV": -9.8, "upper_mark_eV": -1.8}, "Sn 5p": {"electrons_per_atom": 2.3, "centre_eV": -3.09, "lower_mark_eV": -7.6, "upper_mark_eV": -0.6}}, "states_at_the_fermi_level_per_eV_per_atom": 0.38, "mean_states_per_eV_per_atom_in_ranges_from_the_fermi_level": {"−1.5 to 0 eV": 0.45, "−0.3 to 0 eV": 0.41, "0 to 0.3 eV": 0.37, "0 to 1.5 eV": 0.45}, "shares_at_the_fermi_level_percent": {"In 5p": 38, "In 5s": 20, "Sn 5p": 18, "Ga 4p": 14, "Ga 4s": 4, "Sn 5s": 4, "the rest": 3}, "states_at_the_fermi_level_per_eV_per_atom_of_its_element": {"In 5s": 0.13, "In 5p": 0.24, "Ga 4s": 0.076, "Ga 4p": 0.27, "Sn 5s": 0.068, "Sn 5p": 0.35}}, "structure": {"cell": {"a": 4.265, "b": 6.572, "c": 9.288, "beta": 102.75}, "sites": [["In", "2e", 0.2176, 0.25, 0.4347], ["In", "4f", 0.3922, -0.0163, 0.7853], ["Ga", "2e", 0.8239, 0.25, 0.6489], ["Sn", "2e", 0.9834, 0.25, 0.9738]], "relaxed_in": "r²SCAN", "starting_structure": "a calculated one from the Alexandria database"}, "ground_state": {"method": "r²SCAN", "program": "our DFT code", "energy_above_hull_meV_per_atom": 87, "magnetic_order": "none"}, "notes_on_the_results": {"notes": ["Within 1.5 eV of the Fermi level the density of states, per eV and atom and averaged over about 0.1 eV, is highest (0.51) at the upper end of that range. Within 1.5 eV of the Fermi level it is lowest (0.36) at +0.15 eV.", "The remaining notes are on the crystal's structure and ground state.", "The crystal's relaxation moved far from the starting structure."]}, "run_times": {"this_property": ["Our DFT code, r²SCAN single point with density of states (10 atoms, 216 k-points, 1,280-point k-mesh for the density of states): 86 s on 16 vCPUs (Intel Xeon)."]}}